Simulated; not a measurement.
{"formula": "LaIrIn", "space_group": "P-62m", "property": "orbital make-up of the electronic states", "method": {"name": "r²SCAN, with Löwdin's projections of the states", "program": "our DFT code", "known_error": "In our tests on 61 crystals, our DFT code and VASP agreed within 0.05 eV on a centre and 1 point on a share nine times in ten, but another choice of orbitals often changes a share by 10 to 60% of itself, and typically moves a centre by 0.1 eV, or by 0.3 for an early metal's d and 0.7 for a metal's p."}, "notes": ["Our DFT code projects the states on free atoms' orbitals, made orthogonal by Löwdin's method, and our own script averages over energy, so counts and shares are approximate.", "A shell's centre is the mean energy of the middle 80% of its filled states, over all its element's atoms, and its marks are the means around their 10% and 90% points. Its count includes its share of the bonds, so a formally empty shell has one too.", "Energies are from the Fermi level, and states are counted down to −12 eV, or −17 for La 5d, In 5s and In 5p. A shell may have gaps between its marks, so its centre is a mean and needn't be a level. Weight in a distant band can pull a mark far out, and the centre too.", "Densities of states are of both spins, and are converged to about 5%, except beside narrow peaks and in dips. Those at the Fermi level are averaged over about 0.1 eV, so beside a steep edge they take in its tail.", "The rest of the states lies in shells that aren't named, such as most elements' outer s, or in no orbital, as between the atoms. Most metals' empty p shells aren't projected on, so their neighbours' counts and shares take in part of that weight.", "The d shell of La is wide enough to take in part of the neighbours' states, so its weight in the filled states and at the Fermi level can be too high.", "The f shell of La is empty in the free atom, so its count is mixed in from other states, and its weight in the filled states and at the Fermi level depends much on the projection.", "These states are calculated without spin–orbit coupling, which would split In 5p and Ir 5d."], "values": {"filled_shells": {"La 5d": {"electrons_per_atom": 2.2, "centre_eV": -2.57, "lower_mark_eV": -5.5, "upper_mark_eV": -0.4}, "La 4f": {"electrons_per_atom": 0.2, "centre_eV": -1.72, "lower_mark_eV": -3.2, "upper_mark_eV": -0.2}, "Ir 5d": {"electrons_per_atom": 8.1, "centre_eV": -2.2, "lower_mark_eV": -3.3, "upper_mark_eV": -1.2}, "In 5s": {"electrons_per_atom": 1.1, "centre_eV": -5.79, "lower_mark_eV": -7.8, "upper_mark_eV": -1.9}, "In 5p": {"electrons_per_atom": 2.0, "centre_eV": -2.82, "lower_mark_eV": -7.8, "upper_mark_eV": -0.4}}, "states_at_the_fermi_level_per_eV_per_atom": 0.85, "mean_states_per_eV_per_atom_in_ranges_from_the_fermi_level": {"−1.5 to 0 eV": 0.59, "−0.3 to 0 eV": 0.68, "0 to 0.3 eV": 0.71, "0 to 1.5 eV": 0.54}, "shares_at_the_fermi_level_percent": {"La 5d": 31, "In 5p": 30, "Ir 5d": 23, "La 4f": 5, "In 5s": 2, "the rest": 9}, "states_at_the_fermi_level_per_eV_per_atom_of_its_element": {"La 5d": 0.79, "La 4f": 0.12, "Ir 5d": 0.58, "In 5s": 0.058, "In 5p": 0.76}}, "structure": {"cell": {"a": 7.61, "c": 4.175}, "sites": [["La", "3f", 0.4141, 0, 0], ["Ir", "1a", 0, 0, 0], ["Ir", "2d", "1/3", "2/3", 0.5], ["In", "3g", 0.7554, 0, 0.5]], "relaxed_in": "r²SCAN", "starting_structure": "a calculated one from the Alexandria database"}, "ground_state": {"method": "r²SCAN", "program": "our DFT code", "energy_above_hull_meV_per_atom": 0, "magnetic_order": "none"}, "notes_on_the_results": {"notes": ["Within 1.5 eV of the Fermi level the density of states, per eV and atom and averaged over about 0.1 eV, is highest (0.87) at −0.05 eV. It stays above half of that from −0.28 to +0.78 eV. Within 1.5 eV of the Fermi level it is lowest (0.28) at +1.20 eV."]}, "run_times": {"this_property": ["Our DFT code, r²SCAN single point with density of states (9 atoms, 324 k-points, 1,600-point k-mesh for the density of states): 29 s on 16 vCPUs (AMD EPYC)."]}}